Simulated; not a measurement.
{"formula": "K2Na2Sb2F10·3H2O", "space_group": "Cmcm", "property": "effective masses", "method": {"name": "r²SCAN without spin–orbit coupling or phonons, as the bare bands' conductivity masses, averaged over each edge's carriers at 300 K", "program": "The DFT code and BoltzTraP2 26.3.1", "known_error": "We have no test on bands as narrow as its holes', whose masses depend strongly on the functional, and whose real carriers often hop as small polarons, while in our tests the electrons' masses of 12 semiconductors were 8% off HSE06's."}, "notes": ["A carrier's mass is the harmonic mean over directions.", "The distance to the next band is the least at one k-point, among the states within 0.1 eV of the edge.", "Spin–orbit coupling on its heavy atoms can change the masses markedly.", "Coordinates of k are in the reciprocal axes of the conventional cell.", "The remaining notes are on the crystal's structure and ground state.", "The gap in r²SCAN is typically 20 to 30% too narrow, by our tests."], "values": {"electron_mass_mₑ": 1.4, "electron_masses_by_direction_mₑ": {"along b": 0.94, "along a": 1.5, "along c": 2.4}, "electron_density_of_states_mass_mₑ": 2.2, "effective_density_of_conduction_states_at_300_K_per_cm3": 8.4e+19, "conduction_bottom_at": "zone-boundary point k = (0.5, 0.5, 0)", "distance_to_the_next_conduction_band_eV": 0.0, "hole_mass_mₑ": 9.7, "hole_masses_by_direction_mₑ": {"along b": 8.9, "along a": 9.6, "along c": 11}, "hole_density_of_states_mass_mₑ": 11, "effective_density_of_valence_states_at_300_K_per_cm3": 9.7e+20, "valence_top_at": "zone-boundary point k = (0, 1, 0)", "distance_to_the_next_valence_band_eV": 0.0}, "structure": {"cell": {"a": 8.488, "b": 8.591, "c": 17.303}, "sites": [["K", "8e", 0.2379, 0, 0], ["Na", "8f", 0, 0.2598, 0.1164], ["Sb", "8f", 0, 0.259, 0.6319], ["O", "4c", 0, 0.3223, 0.25], ["O", "8g", 0.2376, 0.0152, 0.25], ["H", "8g", 0.0923, 0.3907, 0.25], ["H", "16h", 0.169, 0.0268, 0.2056], ["F", "8f", 0, 0.0055, 0.6282], ["F", "8f", 0, 0.2149, 0.5185], ["F", "8f", 0, 0.4826, 0.5893], ["F", "16h", 0.2384, 0.2527, 0.6033]], "relaxed_in": "r²SCAN", "starting_structure": "a measured one from the Crystallography Open Database"}, "ground_state": {"method": "r²SCAN", "program": "dft", "energy_above_hull_meV_per_atom": 0, "magnetic_order": "none"}, "notes_on_the_results": {"notes": ["Two bands meet at the valence top, to within 5 meV.", "The remaining notes are on the crystal's structure and ground state.", "The crystal's relaxation began in space group P2_1/m with 50 atoms in the primitive cell, and ended within 0.03 Å of the higher symmetry of space group Cmcm."]}, "run_times": {"this_property": ["r²SCAN single point with band energies, 7 runs (50 atoms, 16 k-points): from 10 s (bands at 1 k-point) to 2.1 min (bands at 320 k-points) on 16 vCPUs, summing to 6.6 min.", "BoltzTraP2, band interpolation and Boltzmann transport (50 atoms, 7 bands, 570 irreducible k-points): 13 s on 4 vCPUs (Intel Xeon).", "Together these used 1.8 vCPU-hours."]}}